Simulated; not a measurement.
{"formula": "CsLiUS3", "space_group": "Cmcm", "property": "refractive index and optical absorption", "method": {"name": "r²SCAN+rVV10 by independent particles, moved to HSE06's gap, without excitons, local fields, phonons or spin–orbit coupling", "program": "dft", "known_error": "We have no test on magnets, and in our tests on 54 other crystals with direct gaps over 1.2 eV, it missed the refractive index measured below the gap by 3% on average."}, "notes": ["Spin–orbit coupling, which is left out, splits a partly filled f shell, and may change the gap and this spectrum markedly.", "The onsets share the error of HSE06's gap. We have no test on such magnets, and in our tests on four magnetic dioxides of actinides HSE06 missed the measured gap by 0.3 eV on average.", "The remaining notes are on the crystal's structure and ground state.", "A partly filled 5f shell has several states in r²SCAN, and a calculation can end in one that is up to 0.1 eV per atom above the lowest, with another gap and another ranking of the magnetic orders.", "The ground state's moments on uranium are the spins alone, without the orbital moments that spin–orbit coupling brings. The real moments on uranium, and their order, may be quite different, or they may vanish.", "r²SCAN puts the filled 5f levels of uranium too high and the empty ones too low, so the real gap may be much wider than r²SCAN's.", "With spin–orbit coupling a gap in r²SCAN+rVV10 is usually too narrow, so it needn't be nearer the real one than the gap without.", "r²SCAN+rVV10 can choose the wrong magnetic order, or give one to a crystal that really has none."], "caution": "Some of these results are doubtful; see the notes after them.", "values": {"refractive_index_at_long_wavelengths": 2.11, "electronic_permittivity": 4.47, "refractive_index_at_589_nm": 2.21, "refractive_index_at_589_nm_by_polarisation": {"along a": 2.27, "along b": 2.05, "along c": 2.29}, "birefringence_at_long_wavelengths": 0.178, "birefringence_at_589_nm": 0.241, "abbe_number": null, "onset_of_direct_absorption_at_1_per_μm_eV": 2.84, "onset_above_band_gap_eV": 0.13, "onset_of_direct_absorption_at_10_per_μm_eV": 3.0, "direct_absorption_at_589_nm_per_μm": 0, "efficiency_of_an_ideal_solar_cell_0.5_μm_thick_by_direct_absorption_percent": 6.8}, "structure": {"cell": {"a": 4.125, "b": 14.789, "c": 10.587}, "sites": [["Cs", "4c", 0, 0.2615, 0.25], ["Li", "4c", 0, 0.5398, 0.25], ["U", "4a", 0, 0, 0], ["S", "4c", 0, 0.955, 0.25], ["S", "8f", 0, 0.385, 0.5491]], "relaxed_in": "r²SCAN+rVV10", "starting_structure": "a calculated one from the Open Quantum Materials Database"}, "ground_state": {"method": "r²SCAN+rVV10", "program": "dft", "energy_above_hull_meV_per_atom": 0, "magnetic_order": "antiferromagnetic"}, "notes_on_the_results": {"notes": ["Every transition is moved up by 1.92 eV, which makes the least direct gap 2.73 eV, as in HSE06. The band gap in HSE06 is 2.71 eV, and without phonons nothing is absorbed between the two.", "The transition across r²SCAN+rVV10's least direct gap is forbidden or nearly so: its Kane energy 2|p|²/m is under 0.01 eV. No transition at that point up to 3.0 eV higher has a mean Kane energy of 1 eV.", "Some polarisation reaches 1 per μm at 2.77 eV, and at 2.93 eV all of them do, a spread of 0.16 eV. By axis, it is first reached at 2.86 eV along a, 2.93 eV along b and 2.77 eV along c.", "Up to 10 eV, the mean ε₂, smoothed by 0.1 eV, has peaks of 1.3 at 3.0 eV, 1.3 at 3.9 eV, 4.6 at 5.9 eV and 4.9 at 7.7 eV.", "The mean index rises by 0.1016 from 656 to 486 nm, for an Abbe number of 11.9, which doesn't count, since the crystal absorbs at or near those wavelengths.", "Sunlight (AM1.5G) offers 3.9 mA/cm² above the band gap of 2.71 eV, of which a film 500 nm thick on a mirror, with no reflection at its front, absorbs 3.1. With only the radiative loss of a perfect absorber with that gap, a film's efficiency would be 6.8%. That is as uncertain as the absorption near the edge.", "The shift exceeds the gap that it corrects, so the strength of the absorption near the edge is uncertain. Where that absorption is strong, the index is uncertain too, even at long wavelengths. In a magnet one shift for all transitions is crude, and those within an ion's own shell, which colour many such crystals, are missing. Its magnetic order, with its orbitals, has less symmetry than the given structure, and so adds to any difference between polarisations. Domains, or warmth, would average that part out. With uranium, spin–orbit coupling could lower the edge by anything from almost nothing to about 1.2 eV, and no value from this spectrum is corrected for that. If p, d or f levels of uranium form a band edge, spin–orbit coupling mixes them, which can brighten a weak or forbidden transition, though not one that parity forbids, and can shrink the spread between polarisations. r²SCAN+rVV10 misplaces the f levels of uranium, so the transitions from or to them are unreliable.", "The order of its spins splits polarisations that the given structure makes alike, so the spread of the onsets is unsure, and the birefringence may owe something to that order.", "The remaining notes are on the crystal's structure and ground state.", "In its magnetic order, a distortion shifts atoms by up to 0.01 Å, which is averaged out in the structure that is given."]}, "run_times": {"this_property": ["HSE06 single point with band energies, with its SCF unconverged, 2 runs (24 atoms, 12 k-points, bands at 7 k-points, spin-polarised): 57 to 88 s each on 32 vCPUs (AMD EPYC).", "PBEsol+U single point, with its SCF unconverged (24 atoms, 4 k-points, spin-polarised): 54 s on 4 vCPUs (Intel Xeon).", "PBEsol+U single point, 2 runs (24 atoms, 4 k-points, spin-polarised): 31 s to 5.9 min each on 4 vCPUs (Intel Xeon).", "PBEsol+U search for the lowest filling of the orbitals (24 atoms, 4 k-points, spin-polarised, light settings): 2.7 min on 4 vCPUs (Intel Xeon).", "HSE06 single point with band energies (24 atoms, 12 k-points, bands at 7 k-points, spin-polarised): 13 min on 32 vCPUs (Intel Xeon).", "r²SCAN+rVV10 single point with independent-particle optics, with its SCF unconverged, 2 runs (24 atoms, 144 k-points, 164 empty bands, spin-polarised): 13 to 21 min each on 16 vCPUs (Intel Xeon).", "r²SCAN+rVV10 single point with independent-particle optics (24 atoms, 144 k-points, 164 empty bands, k·p interpolation between the k-points, spin-polarised): 47 min on 32 vCPUs (AMD EPYC).", "r²SCAN+rVV10 single point with independent-particle optics (24 atoms, 144 k-points, 1 k-point for the optics, 85 empty bands, spin-polarised): 36 min on 16 vCPUs (Intel Xeon).", "Together these used 53 vCPU-hours."]}}